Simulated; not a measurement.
{"formula": "ScGeSe", "space_group": "P4/nmm", "property": "plasma frequency and Fermi velocity", "method": {"name": "r²SCAN", "program": "The DFT code and BoltzTraP2 26.3.1", "known_error": "In our tests on 28 metals, its plasma frequencies missed the measured ones by 13% in the median and were mostly too high, most of all in the magnets Fe and FeSn, at 1.7 and 2.6 times the measured."}, "notes": ["BoltzTraP2 interpolated the bands from 1085 irreducible k-points. The sums over the Fermi surface are at 300 K, without spin–orbit coupling. The plasma frequency is Drude's, unscreened. All electrons are taken to have one mean free path λ, which isn't calculated. Correlations that make electrons heavier are left out."], "structure": {"origin_choice": 2, "cell": {"a": 3.699, "c": 8.605}, "sites": [["Sc", "2c", 0.25, 0.25, 0.2817], ["Ge", "2a", 0.75, 0.25, 0], ["Se", "2c", 0.25, 0.25, 0.6235]], "relaxed_in": "r²SCAN", "starting_structure": "a calculated one from the Alexandria database"}, "values": {"plasma_frequency_eV": 5.29, "rms_fermi_velocity_1e5_m_per_s": 8.08, "resistivity_times_mean_free_path_1e-16_ohm_m2": 16.6, "lowest_plasma_frequency_eV": 1.41, "highest_plasma_frequency_eV": 6.4, "resistivity_times_mean_free_path_along_best_axis_1e-16_ohm_m2": 11.6, "resistivity_times_mean_free_path_along_worst_axis_1e-16_ohm_m2": 123}, "ground_state": {"method": "r²SCAN", "program": "dft", "energy_above_hull_meV_per_atom": 140, "magnetic_order": "none"}, "notes_on_the_results": {"notes": ["The plasma frequency is 6.40 eV in the ab plane and 1.41 along c, with a root mean square of 5.29. On their own k-mesh, these sums have 0.32 states per eV and atom at the Fermi level.", "The resistivity times λ is 11.6 × 10⁻¹⁶ Ω m² in the ab plane and 123 along c, with a harmonic mean of 16.6."]}, "run_times": {"this_property": ["r²SCAN single point with band energies, 2 runs (6 atoms, 384 k-points): 12 s (bands at 72 k-points) and 14 s (bands at 168 k-points) on 4 vCPUs (AMD EPYC).", "r²SCAN single point with band energies, 5 runs (6 atoms, 384 k-points): from 7 s (bands at 320 k-points) to 14 s (bands at 1,085 k-points) on 16 vCPUs (AMD EPYC), summing to 50 s.", "BoltzTraP2, band interpolation and Boltzmann transport, 4 runs (6 atoms): from 7 s (3 bands, 72 irreducible k-points) to 15 s (4 bands, 1,085 irreducible k-points) on 4 vCPUs (AMD EPYC), summing to 43 s.", "Together these used 18 vCPU-minutes."]}}